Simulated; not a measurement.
{"formula": "MgZnSe2", "space_group": "Pmn2_1", "property": "point defect", "of": {"defect": "Pr on Zn's site"}, "method": {"name": "HSE06 supercell at one k-point, with the atoms held where r²SCAN+rVV10 left them after a search in PBEsol, and corrected for its size, with the 4f electrons of Pr held in the core, as many as Pr³⁺ has", "program": "VASP 6.6.1, with our DFT code for the band gap and the permittivities, and pydefect 0.10.1 for the correction", "known_error": "This sort of defect wasn't checked systematically, but donors' levels deeper than 0.1 eV were 0.3 eV from measured ones on average, and anion vacancies' 0.5 eV; any level at which the 4f shell of Pr gains or loses an electron is missing, and so is any charge that needs one."}, "notes": ["Charges from +1 to −3 were calculated, in a supercell of 48 atoms whose images lie 10.0 Å apart. There, at one mean-value k-point, away from Γ, VASP relaxed 20 defect structures with PBEsol, and then, with r²SCAN+rVV10, the best at each charge that the defect held. A relaxation stops, often at its first step in the second functional, once it is predicted to gain under 4 meV more in the first or 8 meV in the second, and that gain is counted. One that runs out of steps may have up to 50 meV left. The size correction (after Kumagai and Oba) uses a static permittivity of 7.8 to 8.0 by axis.", "The 4f electrons of Pr are held in the core, so any band edge, level or trapping that they would bring is left out.", "Only the nearest neighbours are listed, so longer bonds may be left out.", "The remaining notes are on the crystal's structure and ground state.", "The gap in r²SCAN+rVV10 is typically 20 to 30% too narrow, by our tests."], "caution": "Some of these results are doubtful; see the notes after them.", "values": {"host_band_gap_eV": 2.98, "stable_charges": [1, 0], "transition_levels": [{"charges": "+1/0", "above_valence_band_eV": 2.94, "below_conduction_band_eV": 0.04, "kind": "shallow donor"}]}, "structure": {"cell": {"a": 4.08, "b": 8.203, "c": 5.783}, "sites": [["Mg", "2a", 0, 0.1315, 0], ["Zn", "2a", 0, 0.6188, 0.004], ["Se", "2a", 0, 0.3832, 0.264], ["Se", "2a", 0, 0.8679, 0.2374]], "relaxed_in": "r²SCAN+rVV10", "starting_structure": "a calculated one from the Alexandria database"}, "ground_state": {"method": "r²SCAN+rVV10", "program": "our DFT code", "energy_above_hull_meV_per_atom": 25, "magnetic_order": "none"}, "notes_on_the_results": {"notes": ["VASP then ran HSE06 on four of the defect's structures and on the perfect cell, with the atoms held. Those are the states that were stable in r²SCAN or might become so, and the hybrid hasn't tested any other charge. The valence-band top is the perfect cell's highest level, moved by r²SCAN's step from its k-point to the true top, and the gap of 3.0 eV is HSE06's by our DFT code.", "As the Fermi level rises through the gap, the defect's charge goes from +1 to 0. (+1/0) is shallow: no deeper state of its electron was found, and a hydrogen-like model with a calculated band mass of 0.18 free-electron masses binds it by roughly 0.039 eV. No negative state was found to be stable in the gap (though the crossing (+1/−1) lies only 0.17 eV inside the conduction band).", "Counting from the valence-band top, the study from r²SCAN+rVV10's energies, in the same gap, has (+1/0) shallow, about 0.039 eV from the conduction-band bottom by a hydrogen-like model.", "At a charge of +1, it has 4 Se at 2.81 Å, where Zn had 4 Se at 2.46 Å.", "A shallow level's depth isn't the hybrid's own, since the model takes its mass and permittivity from the study in r²SCAN. HSE06 often makes so wide a gap too narrow, by a few tenths of an eV or, in the widest, by over 2 eV, so levels may lie further from one edge or both than is given, and one just inside the true gap may be missed.", "Another form of this crystal is 1 meV per atom lower, so this one may be unstable to a distortion that this supercell can't hold."]}, "run_times": {"this_property": ["Our DFT code, r²SCAN single point, 2 runs (8 atoms): 10 s (48 k-points) and 13 s (210 k-points) on 4 vCPUs.", "Our DFT code, r²SCAN single point with band energies, 3 runs (8 atoms): from 6 s (48 k-points, bands at 4 k-points) to 13 s (48 k-points, bands at 87 k-points) on 4 vCPUs (AMD EPYC), summing to 26 s.", "Our DFT code, HSE06 single point (8 atoms, 64 k-points): 44 s on 16 vCPUs (Intel Xeon).", "Our DFT code, r²SCAN DFPT Γ-point phonons, permittivity and Born charges with their ground state (8 atoms, 80 k-points, 350-point k-mesh for the density and further k-points of its own for the field's response): 2.2 min on 4 vCPUs (AMD EPYC 9R45).", "pydefect, finite-size charge corrections, 30 runs: 2 to 4 s each on 4 vCPUs, summing to 71 s.", "Its runs, timed or not, include those on the perfect crystal, and the semilocal search for the defect's structures."]}}